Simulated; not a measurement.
{"material": "Ti₃Ga on diamond(110)", "family": "contacts to diamond", "design": {"semiconductor": "diamond", "face": "(110)", "contact": "Ti3Ga", "termination": null}, "name": "Ti₃Ga on diamond(110)", "semiconductor": "diamond", "semiconductor_face": "(110)", "contact": "Ti3Ga", "contact_structure": "relaxed from COD 1523233", "contact_space_group": "P6_3/mmc", "spin": "none, so any magnetic order is left out", "terminating_element": null, "segregated_element": null, "method": "Periodic cells of alternating semiconductor and contact, each with two interfaces and its own orientation of the contact, which takes the strain. The learned potential PET-MAD chose each cell's endings and arrangement. Our DFT code then relaxed all but the semiconductor's middle in r²SCAN (PAW, 480 eV). A barrier joins r²SCAN's Fermi level to the bulk's HSE06 band edges through the electrostatic potential in that middle, with spin–orbit coupling in the valence edge. It and the interface energy are means of the cell's two interfaces. The interface energy is against the bulk semiconductor and the strained contact, whose strain energy is the learned potential's, at the chemical potentials given, and against the pure element for any added atoms. A relaxation has settled once its forces are under 0.12 eV/Å and the next step promises under 0.03 eV, or once they are under 0.35 eV/Å and two steps have gained under 0.03 eV.", "check_against_measurements": {"summary": "This method failed its comparison with measurements on such contacts. Against published hole barriers of 38 contacts on bare or terminated diamond, it was 0.62 eV off (root mean square), and 0.31 eV too high on average. The difference between two contacts or terminations was 0.66 eV off, which ties with the 0.67 eV of predicting none. Compounds and interface energies are unchecked. That comparison came before terminated faces were made to keep their order, and a rerun of most of those cases was no better. The calculated gap is 5.30 eV, against a measured 5.47 (as quoted by Baumann and Nemanich, Journal of Applied Physics 83, 2072, 1998). So these values are this method's, and aren't known to be a real contact's.", "properties": {}}, "notes": ["with one cell, the barrier is that of the arrangement found, and another search could give a different one", "every interface is clean and at 0 K; the search lets the outer 3 to 4 Å of each crystal mix, which for a reactive metal can take up most or all of the contact, as that may be only 11 Å thick", "the search is short and can miss the lowest arrangement, and the barriers have no image lowering or band bending", "the k-mesh is shifted to leave out the zone's centre, so states at a band's very edge aren't sampled; a negative barrier means that the Fermi level lies in the band, and its size is rough", "VASP supplied the band edges' small steps from the k-mesh to the true extrema, and the spin–orbit shift"], "electron_barrier_eV": 4.18, "hole_barrier_eV": 1.12, "hse06_band_gap_eV": 5.3, "interface_energy_J_per_m2": 2.89, "values_are": "means over the cells", "cells_without_a_result": 0, "barrier_standard_error_eV": 0.14, "barrier_standard_error_is": "from the 0.14 eV by which such a contact's cells usually scatter", "chemical_potentials_against_the_elements_eV": {"C": 0.0, "Ti": -0.24, "Ga": -0.72}, "cells": [{"contact_face": "(11-21)", "contact_strains_percent": [6.2, -5.2], "area_angstrom2": 53.8, "formula": "C156Ga11Ti36", "electron_barrier_eV": 4.18, "hole_barrier_eV": 1.12, "interface_energy_J_per_m2": 2.89, "rough_electron_barriers_at_the_semiconductors_upper_and_lower_faces_from_the_field_in_its_middle_eV": [4.1, 4.26], "k_mesh": [4, 4, 1], "largest_force_eV_per_angstrom": 0.238, "relaxation_settled": true, "thickest_mixed_layer_angstrom": 0.0, "contact_atoms": 47, "contact_atoms_over_3.6_angstrom_from_the_semiconductors": 32, "structure_from_the_learned_potential": {"lattice_angstrom": [[0.0, 7.121, 0.0], [-7.553, 0.0, 0.0], [0.74, 1.28, 30.787]], "species": ["Ti", "Ti", "Ga", "Ti", "Ga", "Ti", "Ti", "Ti", "Ti", "Ti", "Ti", "C", "C", "C", "C", "C", "C", "C", "C", "C", "C", "C", "C", "C", "C", "C", "C", "C", "C", "C", "C", "C", "C", "C", "C", "C", "C", "C", "C", "C", "C", "C", "C", "C", "C", "C", "C", "C", "C", "C", "C", "C", "C", "C", "C", "C", "C", "C", "C", "C", "C", "C", "C", "C", "C", "C", "C", "C", "C", "C", "C", "C", "C", "C", "C", "C", "C", "C", "C", "C", "C", "C", "C", "C", "C", "C", "C", "C", "C", "C", "C", "C", "C", "C", "C", "C", "C", "C", "C", "C", "C", "C", "C", "C", "C", "C", "C", "C", "C", "C", "C", "C", "C", "C", "C", "C", "C", "C", "C", "C", "C", "C", "C", "C", "C", "C", "C", "C", "C", "C", "C", "C", "C", "C", "C", "C", "C", "C", "C", "C", "C", "C", "C", "C", "C", "C", "C", "C", "C", "C", "C", "C", "C", "C", "C", "C", "C", "C", "C", "C", "C", "C", "C", "C", "C", "C", "C", "Ti", "Ga", "Ti", "Ti", "Ti", "Ti", "Ti", "Ga", "Ga", "Ti", "Ti", "Ti", "Ti", "Ti", "Ga", "Ti", "Ti", "Ga", "Ti", "Ti", "Ti", "Ti", "Ga", "Ti", "Ti", "Ga", "Ti", "Ti", "Ti", "Ti", "Ga", "Ti", "Ti", "Ga", "Ti", "Ti"], "cartesian_positions_angstrom": [[-2.041, 2.031, -12.136], [-6.975, 0.909, -11.966], [-3.113, 4.496, -11.872], [-5.549, 5.446, -12.043], [-4.591, 0.768, -11.033], [-1.166, 3.84, -10.052], [-1.352, 0.446, -9.963], [-3.67, 2.878, -9.808], [-6.337, 2.64, -9.808], [-6.474, 6.251, -9.709], [-3.57, 5.985, -9.703], [-3.761, 0.886, -8.222], [-6.294, 4.426, -8.218], [-6.283, 0.9, -8.209], [-3.779, 4.42, -8.198], [-5.038, 3.554, -8.176], [-5.012, 0.018, -8.209], [-2.495, 3.587, -8.158], [-7.55, 3.573, -8.162], [-0.019, 0.054, -8.147], [-2.513, 0.037, -8.139], [-1.25, 4.423, -8.115], [-1.262, 0.878, -8.051], [-3.767, 1.792, -6.939], [-6.283, 5.354, -6.952], [-3.782, 5.345, -6.937], [-2.504, 2.664, -6.911], [-6.284, 1.786, -6.929], [-1.254, 5.356, -6.924], [-5.034, 2.658, -6.923], [0.005, 2.654, -6.92], [-5.032, 6.24, -6.941], [0.004, 6.217, -6.918], [-2.514, 6.212, -6.918], [-1.256, 1.799, -6.89], [-3.784, 0.885, -5.659], [-2.518, 3.562, -5.659], [-6.288, 4.448, -5.674], [-3.78, 4.448, -5.665], [-5.048, -0.003, -5.672], [-7.564, -0.009, -5.666], [-5.031, 3.547, -5.665], [-1.252, 4.455, -5.658], [0.005, 3.554, -5.672], [-6.312, 0.886, -5.665], [-2.528, 7.108, -5.66], [-1.267, 0.887, -5.647], [-2.523, 2.674, -4.399], [-3.78, 1.789, -4.404], [-3.778, 5.345, -4.409], [-7.553, 6.228, -4.411], [-5.04, 6.228, -4.409], [-6.297, 5.339, -4.407], [-0.006, 2.673, -4.405], [-1.266, 1.779, -4.403], [-2.517, 6.225, -4.398], [-1.257, 5.34, -4.403], [-5.044, 2.667, -4.402], [-6.302, 1.781, -4.405], [0.0, 0.0, -3.147], [-1.259, 4.451, -3.147], [0.0, 3.561, -3.147], [-1.259, 0.89, -3.147], [-5.036, 0.0, -3.147], [-6.294, 4.451, -3.147], [-5.036, 3.561, -3.147], [-6.294, 0.89, -3.147], [-2.518, 0.0, -3.147], [-3.777, 4.451, -3.147], [-2.518, 3.561, -3.147], [-3.777, 0.89, -3.147], [-6.294, 1.78, -1.888], [0.0, 6.231, -1.888], [-6.294, 5.341, -1.888], [0.0, 2.67, -1.888], [-3.777, 1.78, -1.888], [-5.036, 6.231, -1.888], [-3.777, 5.341, -1.888], [-5.036, 2.67, -1.888], [-1.259, 1.78, -1.888], [-2.518, 6.231, -1.888], [-1.259, 5.341, -1.888], [-2.518, 2.67, -1.888], [-5.036, 3.561, -0.629], [-6.294, 0.89, -0.629], [-5.036, 0.0, -0.629], [-6.294, 4.451, -0.629], [-2.518, 3.561, -0.629], [-3.777, 0.89, -0.629], [-2.518, 0.0, -0.629], [-3.777, 4.451, -0.629], [0.0, 3.561, -0.629], [-1.259, 0.89, -0.629], [0.0, 0.0, -0.629], [-1.259, 4.451, -0.629], [-3.777, 5.341, 0.629], [-5.036, 2.67, 0.629], [-3.777, 1.78, 0.629], [-5.036, 6.231, 0.629], [-1.259, 5.341, 0.629], [-2.518, 2.67, 0.629], [-1.259, 1.78, 0.629], [-2.518, 6.231, 0.629], [-6.294, 5.341, 0.629], [-7.553, 2.67, 0.629], [-6.294, 1.78, 0.629], [-7.553, 6.231, 0.629], [-2.518, 0.0, 1.888], [-3.777, 4.451, 1.888], [-2.518, 3.561, 1.888], [-3.777, 0.89, 1.888], [0.0, 0.0, 1.888], [-1.259, 4.451, 1.888], [0.0, 3.561, 1.888], [-1.259, 0.89, 1.888], [-5.036, 0.0, 1.888], [-6.294, 4.451, 1.888], [-5.036, 3.561, 1.888], [-6.294, 0.89, 1.888], [-1.259, 1.78, 3.147], [-2.518, 6.231, 3.147], [-1.259, 5.341, 3.147], [-2.518, 2.67, 3.147], [-6.294, 1.78, 3.147], [-7.553, 6.231, 3.147], [-6.294, 5.341, 3.147], [-7.553, 2.67, 3.147], [-3.777, 1.78, 3.147], [-5.036, 6.231, 3.147], [-3.777, 5.341, 3.147], [-5.036, 2.67, 3.147], [-6.289, 0.9, 4.397], [-7.547, 0.002, 4.408], [-2.513, 3.559, 4.406], [-0.011, 3.55, 4.412], [-6.308, 4.454, 4.407], [-3.773, 4.452, 4.41], [-5.038, 3.574, 4.413], [-5.034, 0.007, 4.412], [-3.768, 0.894, 4.42], [-1.257, 4.456, 4.421], [-1.265, 0.88, 4.408], [-2.518, -0.016, 4.415], [-6.286, 1.791, 5.655], [-6.307, 5.352, 5.673], [-3.779, 5.364, 5.658], [0.002, 6.226, 5.674], [-0.001, 2.653, 5.675], [-1.254, 1.783, 5.674], [-2.5, 2.671, 5.679], [-1.255, 5.352, 5.699], [-3.762, 1.793, 5.7], [-5.04, 6.218, 5.679], [-2.518, 6.214, 5.689], [-5.03, 2.648, 5.704], [-6.287, 0.864, 6.806], [-5.031, 3.635, 6.845], [-2.508, 3.6, 6.859], [0.014, 3.573, 6.862], [-3.754, 0.851, 6.88], [-6.287, 4.404, 6.895], [-3.788, 4.432, 6.885], [-1.24, 0.85, 6.894], [-7.533, 0.025, 6.898], [-2.494, 0.016, 6.91], [-1.235, 4.438, 6.96], [-5.021, 0.019, 6.96], [-5.156, 5.279, 8.54], [-1.341, 1.913, 8.682], [-1.119, 6.41, 8.685], [-2.676, 4.215, 8.752], [-6.358, 0.65, 8.73], [-3.61, 0.342, 8.832], [-7.363, 3.956, 8.864], [-5.001, 2.804, 9.604], [-6.688, 6.067, 10.722], [-3.922, 5.206, 10.997], [-2.787, 2.43, 10.867], [-0.046, 1.747, 10.992], [-4.972, 0.914, 11.605], [-1.196, 4.437, 11.491], [-2.219, -0.012, 11.568], [-6.119, 3.731, 11.869], [-0.131, 6.72, 13.175], [-3.869, 3.315, 13.139], [-5.171, 5.868, 13.532], [-1.367, 2.119, 13.243], [-2.421, 5.47, 13.886], [-6.215, 1.679, 13.972], [-7.547, 4.251, 14.243], [-3.596, 0.864, 14.124], [-5.239, 3.911, 15.501], [-1.306, 0.479, 15.45], [-2.567, 3.116, 15.669], [-6.373, 6.505, 15.912], [-7.468, 2.54, 16.442], [-3.652, 6.026, 16.205], [-4.832, 1.507, 16.528], [-1.099, 5.19, 16.579], [-2.526, 1.098, 17.76], [-6.514, 4.717, 18.096], [-7.658, 0.05, 18.558], [-3.949, 3.841, 17.973]]}, "structure_relaxed_in_r2scan": {"lattice_angstrom": [[0.0, 7.121, 0.0], [-7.553, 0.0, 0.0], [0.691, 1.314, 30.668]], "species": ["Ti", "Ti", "Ga", "Ti", "Ga", "Ti", "Ti", "Ti", "Ti", "Ti", "Ti", "C", "C", "C", "C", "C", "C", "C", "C", "C", "C", "C", "C", "C", "C", "C", "C", "C", "C", "C", "C", "C", "C", "C", "C", "C", "C", "C", "C", "C", "C", "C", "C", "C", "C", "C", "C", "C", "C", "C", "C", "C", "C", "C", "C", "C", "C", "C", "C", "C", "C", "C", "C", "C", "C", "C", "C", "C", "C", "C", "C", "C", "C", "C", "C", "C", "C", "C", "C", "C", "C", "C", "C", "C", "C", "C", "C", "C", "C", "C", "C", "C", "C", "C", "C", "C", "C", "C", "C", "C", "C", "C", "C", "C", "C", "C", "C", "C", "C", "C", "C", "C", "C", "C", "C", "C", "C", "C", "C", "C", "C", "C", "C", "C", "C", "C", "C", "C", "C", "C", "C", "C", "C", "C", "C", "C", "C", "C", "C", "C", "C", "C", "C", "C", "C", "C", "C", "C", "C", "C", "C", "C", "C", "C", "C", "C", "C", "C", "C", "C", "C", "C", "C", "C", "C", "C", "C", "Ti", "Ga", "Ti", "Ti", "Ti", "Ti", "Ti", "Ga", "Ga", "Ti", "Ti", "Ti", "Ti", "Ti", "Ga", "Ti", "Ti", "Ga", "Ti", "Ti", "Ti", "Ti", "Ga", "Ti", "Ti", "Ga", "Ti", "Ti", "Ti", "Ti", "Ga", "Ti", "Ti", "Ga", "Ti", "Ti"], "cartesian_positions_angstrom": [[-1.918, 2.096, -12.201], [-6.833, 0.997, -11.908], [-3.041, 4.596, -11.867], [-5.484, 5.512, -12.053], [-4.494, 0.784, -10.95], [-1.196, 3.861, -10.066], [-1.368, 0.491, -9.983], [-3.639, 2.954, -9.774], [-6.318, 2.909, -9.852], [-6.492, 6.236, -9.644], [-3.549, 5.971, -9.597], [-3.774, 0.877, -8.237], [-6.304, 4.429, -8.22], [-6.309, 0.902, -8.233], [-3.782, 4.401, -8.172], [-5.043, 3.57, -8.145], [-5.038, 0.016, -8.192], [-2.492, 3.584, -8.129], [-7.564, 3.577, -8.156], [-0.035, 0.061, -8.146], [-2.506, 0.041, -8.14], [-1.259, 4.448, -8.132], [-1.27, 0.903, -8.075], [-3.779, 1.791, -6.946], [-6.302, 5.354, -6.94], [-3.78, 5.349, -6.93], [-2.515, 2.662, -6.921], [-6.296, 1.784, -6.942], [-1.259, 5.354, -6.935], [-5.042, 2.657, -6.931], [-0.002, 2.663, -6.932], [-5.041, 6.228, -6.938], [-0.014, 6.229, -6.935], [-2.515, 6.221, -6.929], [-1.263, 1.802, -6.904], [-3.781, 0.888, -5.678], [-2.519, 3.561, -5.661], [-6.299, 4.448, -5.674], [-3.78, 4.448, -5.667], [-5.04, -0.001, -5.67], [-7.555, 0.004, -5.663], [-5.041, 3.559, -5.665], [-1.262, 4.456, -5.663], [-0.003, 3.562, -5.666], [-6.298, 0.888, -5.673], [-2.524, 7.123, -5.663], [-1.264, 0.894, -5.651], [-2.518, 2.673, -4.404], [-3.776, 1.784, -4.41], [-3.779, 5.342, -4.406], [-7.552, 6.232, -4.407], [-5.036, 6.232, -4.408], [-6.294, 5.343, -4.411], [-0.001, 2.67, -4.408], [-1.261, 1.781, -4.397], [-2.52, 6.231, -4.408], [-1.259, 5.344, -4.403], [-5.037, 2.67, -4.407], [-6.296, 1.781, -4.409], [0.0, 0.0, -3.147], [-1.259, 4.451, -3.147], [0.0, 3.561, -3.147], [-1.259, 0.89, -3.147], [-5.036, 0.0, -3.147], [-6.294, 4.451, -3.147], [-5.036, 3.561, -3.147], [-6.294, 0.89, -3.147], [-2.518, 0.0, -3.147], [-3.777, 4.451, -3.147], [-2.518, 3.561, -3.147], [-3.777, 0.89, -3.147], [-6.294, 1.78, -1.888], [0.0, 6.231, -1.888], [-6.294, 5.341, -1.888], [0.0, 2.67, -1.888], [-3.777, 1.78, -1.888], [-5.036, 6.231, -1.888], [-3.777, 5.341, -1.888], [-5.036, 2.67, -1.888], [-1.259, 1.78, -1.888], [-2.518, 6.231, -1.888], [-1.259, 5.341, -1.888], [-2.518, 2.67, -1.888], [-5.036, 3.561, -0.629], [-6.294, 0.89, -0.629], [-5.036, 0.0, -0.629], [-6.294, 4.451, -0.629], [-2.518, 3.561, -0.629], [-3.777, 0.89, -0.629], [-2.518, 0.0, -0.629], [-3.777, 4.451, -0.629], [0.0, 3.561, -0.629], [-1.259, 0.89, -0.629], [0.0, 0.0, -0.629], [-1.259, 4.451, -0.629], [-3.777, 5.341, 0.629], [-5.036, 2.67, 0.629], [-3.777, 1.78, 0.629], [-5.036, 6.231, 0.629], [-1.259, 5.341, 0.629], [-2.518, 2.67, 0.629], [-1.259, 1.78, 0.629], [-2.518, 6.231, 0.629], [-6.294, 5.341, 0.629], [-7.553, 2.67, 0.629], [-6.294, 1.78, 0.629], [-7.553, 6.231, 0.629], [-2.518, 0.0, 1.888], [-3.777, 4.451, 1.888], [-2.518, 3.561, 1.888], [-3.777, 0.89, 1.888], [0.0, 0.0, 1.888], [-1.259, 4.451, 1.888], [0.0, 3.561, 1.888], [-1.259, 0.89, 1.888], [-5.036, 0.0, 1.888], [-6.294, 4.451, 1.888], [-5.036, 3.561, 1.888], [-6.294, 0.89, 1.888], [-1.259, 1.78, 3.147], [-2.518, 6.231, 3.147], [-1.259, 5.341, 3.147], [-2.518, 2.67, 3.147], [-6.294, 1.78, 3.147], [-7.553, 6.231, 3.147], [-6.294, 5.341, 3.147], [-7.553, 2.67, 3.147], [-3.777, 1.78, 3.147], [-5.036, 6.231, 3.147], [-3.777, 5.341, 3.147], [-5.036, 2.67, 3.147], [-6.292, 0.895, 4.389], [-7.55, 0.002, 4.405], [-2.516, 3.562, 4.404], [-0.003, 3.566, 4.399], [-6.294, 4.452, 4.407], [-3.774, 4.451, 4.406], [-5.031, 3.566, 4.41], [-5.034, 0.005, 4.419], [-3.776, 0.895, 4.409], [-1.259, 4.453, 4.407], [-1.261, 0.887, 4.408], [-2.522, -0.002, 4.41], [-6.295, 1.803, 5.639], [-6.302, 5.344, 5.674], [-3.774, 5.341, 5.666], [0.005, 6.219, 5.678], [-0.007, 2.663, 5.662], [-1.258, 1.792, 5.655], [-2.511, 2.667, 5.677], [-1.252, 5.358, 5.681], [-3.77, 1.795, 5.688], [-5.031, 6.211, 5.69], [-2.517, 6.213, 5.688], [-5.036, 2.657, 5.694], [-6.291, 0.867, 6.776], [-5.055, 3.595, 6.891], [-2.492, 3.596, 6.871], [-0.028, 3.568, 6.872], [-3.751, 0.874, 6.874], [-6.326, 4.397, 6.897], [-3.784, 4.412, 6.896], [-1.252, 0.842, 6.876], [-7.537, 0.045, 6.868], [-2.505, 0.018, 6.889], [-1.246, 4.46, 6.909], [-5.018, 0.061, 6.944], [-5.131, 5.402, 8.325], [-1.351, 2.099, 8.498], [-1.144, 6.628, 8.773], [-2.628, 4.369, 8.753], [-6.336, 0.96, 8.708], [-3.624, 0.556, 8.891], [-7.375, 4.122, 8.894], [-4.91, 2.992, 9.505], [-6.573, 6.237, 10.635], [-3.92, 5.319, 10.844], [-2.742, 2.608, 10.852], [-0.148, 1.874, 10.864], [-4.984, 1.186, 11.588], [-1.2, 4.699, 11.469], [-2.338, 0.141, 11.63], [-6.132, 3.864, 11.8], [-0.079, 6.849, 13.05], [-3.837, 3.525, 13.106], [-5.081, 6.138, 13.427], [-1.313, 2.278, 13.16], [-2.318, 5.622, 13.915], [-6.2, 1.761, 13.952], [-7.463, 4.38, 14.157], [-3.542, 1.07, 14.09], [-5.152, 4.08, 15.433], [-1.206, 0.644, 15.37], [-2.46, 3.226, 15.706], [-6.284, 6.696, 15.871], [-7.356, 2.664, 16.381], [-3.593, 6.181, 16.092], [-4.752, 1.674, 16.48], [-1.006, 5.344, 16.496], [-2.455, 1.188, 17.712], [-6.462, 4.819, 18.011], [-7.591, 0.177, 18.521], [-3.915, 3.953, 17.933]]}}], "notes_on_the_results": {"notes": ["the chemical potentials given are in the middle of the range that the two crystals allow; the search could add or remove atoms at those, as if from a reservoir, and the interface energy includes what that gained; had the two crystals been their only source, with pure elements left over, the same cells would give about 3.0 J/m², or less if those elements reacted in turn"]}, "run_times": ["structure search with the learned potential PET-MAD (203 atoms): 1,172 s on 16 vCPUs (AMD EPYC).", "r²SCAN relaxation in our DFT code (203 atoms): 939 s on 16 vCPUs (Intel Xeon).", "r²SCAN single point in our DFT code (203 atoms): 664 s on 16 vCPUs (AMD EPYC)."]}